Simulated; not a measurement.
{"formula": "BaLaAu4", "space_group": "I-4m2", "property": "relaxed structure and formation energy", "method": {"name": "r²SCAN", "program": "dft", "known_error": "On alloys and other crystals with few anions or none in our tests, it missed measured formation enthalpies by 0.05 eV per atom and volumes by 1.5% on average. Its competing phases and elements may have used any of our builds. Put on one zero, their energies agreed within 0.13 meV per atom in nine of ten, but about one magnetic run in fifty ended in another state."}, "notes": ["A learned potential took the relaxation's first steps, and DFT finished it. No distortion of lower symmetry was looked for, except any that an order of spins or orbitals brings, so the crystal may be unstable against one.", "The values with spin–orbit coupling rest on a further run, with no atom moved. All the others leave it out.", "The hull is built from a list of measured and predicted phases of these elements, in the same method. Most of those were relaxed by a learned potential and then loosely by DFT, which in a few left the potential's cell as it was.", "In our tests the cohesive energies of 22 transition metals missed by 0.4 eV per atom on average, and a compound carries its elements' errors in proportion.", "The states at the Fermi level are averaged over about 0.1 eV.", "A label such as Au1 counts that element's sites, in the structure's order.", "The formation energy is relative to bcc Ba, double hcp La and fcc Au."], "structure": {"cell": {"a": 4.265, "c": 17.796}, "sites": [["Ba", "2a", 0, 0, 0], ["La", "2c", 0, 0.5, 0.25], ["Au", "4e", 0, 0, 0.4214], ["Au", "4f", 0, 0.5, 0.6739]], "relaxed_in": "r²SCAN", "before_relaxation": {"source": "a calculated one from the Alexandria database", "space_group": "I-4m2", "cell": {"a": 4.296, "c": 18.002}, "sites": [["Ba", "2a", 0, 0, 0], ["La", "2c", 0, 0.5, 0.25], ["Au", "4e", 0, 0, 0.4213], ["Au", "4f", 0, 0.5, 0.6742]]}}, "values": {"formation_energy_eV_per_atom": -0.774, "energy_above_hull_meV_per_atom": 82, "cohesive_energy_eV_per_atom": 4.05, "band_gap_eV": 0.0, "states_at_fermi_level_per_eV_per_atom": 0.54, "unenhanced_sommerfeld_coefficient_mJ_per_K2_per_mol_of_atoms": 1.28, "density_g_per_cm3": 10.92, "volume_Å3_per_atom": 26.97, "magnetic_order": "none", "formation_energy_with_spin_orbit_eV_per_atom": -0.775, "band_gap_with_spin_orbit_eV": 0.0, "states_at_fermi_level_with_spin_orbit_per_eV_per_atom": 0.55, "dimensions_of_bonding": 3, "is_polar": false, "nearest_neighbours_Å": {"Au–Au": 2.71, "La–Au": 3.31, "Ba–Au": 3.32}, "neighbours": {"Ba": "12 Au (8 at 3.32 and 4 at 3.76 Å)", "La": "12 Au (8 at 3.31 and 4 at 3.72 Å)", "Au1": "3 Au (2 at 2.72 and 1 at 2.80 Å), 4 Ba at 3.32 Å and 2 La at 3.72 Å", "Au2": "3 Au (1 at 2.71 and 2 at 2.72 Å), 4 La at 3.31 Å and 2 Ba at 3.76 Å"}, "lowest_mixture_of_other_formulas": [{"formula": "BaAu2", "space_group": "P6/mmm", "share_of_atoms": 0.5, "formation_energy_eV_per_atom": -0.816, "structure_is_from": "the Materials Project"}, {"formula": "LaAu2", "space_group": "P6/mmm", "share_of_atoms": 0.5, "formation_energy_eV_per_atom": -0.885, "structure_is_by_analogy": true}], "energy_above_that_mixture_meV_per_atom": 77}, "notes_on_the_results": {"notes": ["The crystal lies 82 meV per atom above another structure of this formula, one built by analogy with a form of BaCaAu₄, in space group P6/mmm. That structure has a formation energy of −0.856 eV per atom and 26.4 Å³ per atom, and is listed with 6 atoms in its primitive cell. On its own mesh of k-points, that structure's gap is zero in r²SCAN.", "No lower state came from starting with parallel or opposed spins."]}, "run_times": {"relaxation_and_ground_state": ["The learned potential PET-MAD, first guess at the structure, which DFT may not use (6 atoms): 13 s on 4 vCPUs (AMD EPYC).", "r²SCAN single point, 9 runs: from 13 s (6 atoms, 200 k-points, light settings) to 64 s (12 atoms, 100 k-points, spin-polarised, light settings) on 4 vCPUs (Intel Xeon), summing to 4.7 min.", "r²SCAN single point (12 atoms, 100 k-points, spin-polarised, light settings): 22 s on 16 vCPUs (Intel Xeon).", "r²SCAN relaxation (6 atoms, 243 k-points, 4 steps): 29 s on 4 vCPUs (Intel Xeon).", "r²SCAN single point with band energies (6 atoms, 243 k-points, bands at 157 k-points): 40 s on 4 vCPUs (Intel Xeon).", "r²SCAN single point with density of states (6 atoms, 147 k-points, 1,176-point k-mesh for the density of states): 36 s on 4 vCPUs (Intel Xeon).", "r²SCAN+SOC single point with density of states (6 atoms, 147 k-points, 1,176-point k-mesh for the density of states): 31 s on 16 vCPUs (Intel Xeon).", "Together these used 41 vCPU-minutes."]}}